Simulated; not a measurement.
{"formula": "Rb4PbNp3O12", "space_group": "Im-3m", "property": "altermagnetism and spin splitting", "method": {"name": "r²SCAN+U (U = 1 eV on Np)", "program": "dft", "known_error": "Its classing of a given order agreed with a second analysis for all 137 antiferromagnets in our tests, so it is as sure as the calculated order and structure."}, "notes": ["In the calculated order, spins are opposed in all of the Np–Np pairs at 4.36 Å and in none at 6.17 Å. The real crystal's pattern can be another.", "The values leave out spin–orbit coupling.", "The remaining notes are on the crystal's structure and ground state.", "The moments on neptunium are the spins alone, without the orbital moment, which opposes the spin and is usually as large or larger. The real moments on neptunium, and their order, may be quite different, or they may vanish.", "With spin–orbit coupling a gap in r²SCAN+U is usually too narrow, so it needn't be nearer the real one than the gap without.", "r²SCAN+U can choose the wrong magnetic order, or give one to a crystal that really has none."], "caution": "The crystal's structure or ground state is in some doubt; see the notes after the results.", "structure": {"cell": {"a": 8.726}, "sites": [["Rb", "8c", 0.25, 0.25, 0.25], ["Pb", "2a", 0, 0, 0], ["Np", "6b", 0, 0.5, 0.5], ["O", "12d", 0.25, 0, 0.5], ["O", "12e", 0.2813, 0, 0]], "relaxed_in": "r²SCAN+U (U = 1 eV on Np)", "starting_structure": "a calculated one from the Alexandria database"}, "values": {"is_altermagnet": false, "largest_spin_moment_within_a_sphere_μB": 0.98}, "ground_state": {"method": "r²SCAN+U", "program": "dft", "energy_above_hull_meV_per_atom": 0, "magnetic_order": "antiferromagnetic"}, "notes_on_the_results": {"notes": ["It isn't an altermagnet, since a translation takes one spin's atoms to the other's, which makes the two spins' bands the same at every k-point. None of the orders that were searched is one.", "The remaining notes are on the crystal's structure and ground state.", "The ground state's band edges weren't searched for again with spin–orbit coupling, so its gap with that may be too wide."]}}